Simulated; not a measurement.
{"formula": "Al5C3N", "space_group": "P6_3/mmc", "property": "large polarons", "method": {"name": "r²SCAN, by Fröhlich's model and Feynman's solution of it, from the band masses, the Born charges and the vibrations at Γ", "program": "dft", "known_error": "In our tests on six simple semiconductors and halides, the electrons' coupling lay within 20% of the value that follows from measurements in five (listed by Devreese, arXiv:cond-mat/0004497) and was half of it in CuCl (whose measured phonon we took from memory), and holes, edges of d or f bands and compounds of Pb, Bi or Po weren't tested."}, "notes": ["Masses are in electron masses, at the polar phonons' energy from each band edge, and α is the Fröhlich coupling. The model leaves out short-range forces, which can trap a carrier whatever its α.", "The remaining notes are on the crystal's structure and ground state.", "A measured crystal that otherwise matches it is reported with a distortion to a lower symmetry, which the calculated one lacks.", "The gap in r²SCAN is typically 20 to 30% too narrow, by our tests."], "structure": {"cell": {"a": 3.328, "c": 20.805}, "sites": [["Al", "2c", "1/3", "2/3", 0.25], ["Al", "4e", 0, 0, 0.1541], ["Al", "4f", "1/3", "2/3", 0.0479], ["C", "2a", 0, 0, 0], ["C", "4f", "1/3", "2/3", 0.1401], ["N", "2b", 0, 0, 0.25]], "relaxed_in": "r²SCAN", "starting_structure": "a calculated one from the Alexandria database"}, "values": {"electron_frohlich_coupling": 0.77, "electron_polaron_binding_meV": 65, "electron_polaron_mass_m_e": 0.44, "hole_frohlich_coupling": null, "hole_polaron_binding_meV": null, "hole_polaron_mass_m_e": null, "mean_longitudinal_polar_phonon_meV": 83}, "ground_state": {"method": "r²SCAN", "program": "dft", "energy_above_hull_meV_per_atom": 47, "magnetic_order": "none"}, "notes_on_the_results": {"notes": ["ε∞ is 6.52 and ε₀ is 17.4, and 1/ε∞ − 1/ε₀, as a mean over directions, is 0.0941. The longitudinal polar modes that screen most lie between 35 and 111 meV. One mean stands for them only roughly.", "Electrons, at M: the conductivity mass is 0.38, and α uses ⟨√m⟩² = 0.39. Summed over the polar modes, α is 0.77, and with a mean phonon of 83 meV the length √(ħ/2mω) is 10.8 Å. The polaron is bound by 64.7 meV, and its mass is 0.44. By direction and band, the masses run from about 0.21 to 0.63 or more, so one mass stands for them only roughly.", "Holes, at Γ: the conductivity mass is 1.9, and α uses ⟨√m⟩² = 2.0, over 2 bands. Summed over the polar modes, α is 1.78, and with a mean phonon of 83 meV the length √(ħ/2mω) is 4.7 Å. That is only a few atomic spacings, so the model's values are rough. The polaron is bound by 151 meV, and its mass is 2.8. The bands' mixing, which is left out, would make the polaron heavier. By direction and band, the masses run from about 0.49 to 5.5 or more, so one mass stands for them only roughly. None of these numbers for the holes counts as a value, since in some directions their band turns back short of the energy at which its mass is fitted, so that the fitted masses jump from one direction to the next.", "Each band within 0.12 eV of an edge is calculated out to 0.4 Å⁻¹ from it, and interpolated smoothly between the calculated directions. The conductivity mass is from the carriers' mean squared speed in those bands, by Boltzmann's weights. Their kT is set to two fifths of the phonons' energy, so that a parabolic band's current would be carried at that energy.", "For the coupling and the range of masses, a band is taken as a parabola in each direction, which understates α and the polaron's mass where it flattens further out. Where it doesn't reach the phonons' energy, the parabola is fitted where it comes nearest to that, and is rough. In the coupling, a split-off band counts by its Boltzmann factor at 300 K, or is left out if it's over 0.04 eV away and flat in some direction. A polaron's mass is the conductivity mass times the factor that Feynman's whole solution gives for the ellipsoid that best fits its band."]}, "run_times": {"this_property": ["r²SCAN DFPT Γ-point phonons, permittivity and Born charges with their ground state (18 atoms, 128 k-points, further k-points of its own for the field's response): 26 s on 16 vCPUs (AMD EPYC).", "r²SCAN single point with band energies, 2 runs (18 atoms, 98 k-points): 10 s (bands at 42 k-points) and 12 s (bands at 49 k-points) on 4 vCPUs (AMD EPYC).", "Together these used 8.4 vCPU-minutes."]}}